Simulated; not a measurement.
{"material": "amorphous Hf₇₂Sr₂₈ oxide", "nominal_atomic_percent": {"Hf": 26.47, "O": 63.24, "Sr": 10.29}, "how_its_cells_were_made": "The learned potential PET-MAD-S 1.6 cooled 6 melts of about 98 atoms (starting temperature 4300 to 4500 K) at 95 to 99 K/ps, with its pressure corrected to DFT's, to 45% of their starting temperature, and then to 300 K in a few ps. VASP, in r²SCAN+rVV10 without spin, then relaxed each glass's atoms and volume at 0 K. Springs kept the hot anions from pairing. So fast a quench leaves more disorder than a real glass has, and the composition may really crystallise or unmix.", "cell": "Number 6 of 6. One cell's values scatter about the glass's.", "atoms_in_the_cell": {"Hf": 26, "O": 63, "Sr": 11}, "structure": {"method": "A learned potential's quench, last relaxed in r²SCAN+rVV10 by our DFT code.", "cubic_cell_side_angstrom": 11.238, "positions_angstrom": {"Hf": [[4.1, 9.89, 4.16], [9.5, 7.16, 8.97], [9.85, 8.63, 3.42], [9.38, 10.41, 6.62], [7.59, 7.11, 0.44], [8.02, 2.78, 2.93], [6.74, 7.41, 3.65], [1.06, 1.33, 7.47], [6.23, 4.3, 5.04], [1.49, 7.06, 8.74], [0.51, 4.06, 9.48], [5.0, 7.09, 9.63], [8.5, 0.16, 1.2], [0.96, 3.9, 5.35], [5.74, 1.58, 10.23], [5.91, 9.57, 1.2], [9.61, 1.7, 9.48], [5.79, 4.56, 1.56], [1.99, 4.11, 1.77], [9.06, 5.89, 5.4], [7.35, 11.05, 4.33], [3.57, 3.84, 7.92], [9.31, 2.68, 6.23], [1.92, 1.1, 10.84], [1.57, 9.71, 5.97], [1.2, 7.07, 3.93]], "O": [[7.39, 3.39, 6.64], [5.58, 0.1, 8.84], [7.15, 0.9, 2.58], [7.32, 10.53, 6.32], [2.11, 8.22, 7.28], [8.53, 7.25, 2.32], [8.49, 7.85, 4.84], [5.02, 8.83, 10.85], [9.37, 6.57, 10.93], [6.06, 3.08, 3.44], [5.94, 2.8, 0.62], [7.83, 9.09, 0.4], [2.94, 7.35, 10.05], [10.99, 5.79, 8.8], [5.94, 7.59, 1.76], [9.09, 0.98, 7.48], [10.7, 2.85, 8.02], [4.93, 8.24, 8.06], [10.25, 3.24, 10.54], [9.28, 0.04, 10.6], [8.76, 6.23, 7.38], [9.33, 10.35, 4.6], [0.38, 0.76, 9.38], [2.74, 8.32, 4.56], [10.41, 4.47, 6.03], [5.4, 8.41, 4.81], [1.82, 5.7, 5.3], [4.75, 5.5, 8.44], [0.09, 10.84, 6.72], [9.07, 8.98, 7.95], [2.35, 10.87, 4.49], [0.11, 8.69, 4.95], [0.87, 3.58, 3.39], [5.31, 0.18, 4.63], [6.54, 0.05, 0.27], [5.04, 2.82, 8.76], [9.83, 10.27, 2.1], [11.23, 8.21, 9.36], [11.2, 1.98, 5.57], [1.7, 1.99, 1.35], [1.86, 10.39, 11.22], [4.58, 4.1, 6.12], [3.88, 3.91, 1.85], [5.73, 5.61, 3.4], [1.14, 4.68, 0.07], [6.88, 6.13, 5.51], [7.26, 7.36, 9.51], [0.32, 8.2, 2.29], [8.44, 4.21, 4.39], [5.98, 5.76, 11.13], [1.99, 6.07, 2.38], [10.51, 6.37, 4.01], [7.85, 4.45, 1.72], [2.52, 11.19, 7.26], [2.09, 5.15, 8.33], [7.07, 9.54, 3.02], [9.46, 1.82, 1.86], [4.2, 10.04, 2.22], [7.65, 2.16, 9.58], [8.41, 1.61, 4.72], [2.09, 2.63, 9.18], [3.87, 1.03, 10.87], [2.21, 2.88, 6.58]], "Sr": [[0.21, 0.98, 3.27], [3.58, 10.04, 9.12], [3.93, 6.76, 6.13], [10.17, 5.33, 1.6], [10.91, 9.49, 0.04], [7.34, 9.99, 9.45], [7.03, 4.45, 8.85], [2.7, 8.25, 1.1], [4.55, 1.51, 2.2], [6.96, 8.11, 6.88], [5.82, 1.28, 6.87]]}}, "density": {"method": "The volume that VASP's r²SCAN+rVV10 gave after the learned potential's quench.", "known_error": "It was 4% from the measured density (root mean square) in 45 oxide glasses and dense films.", "g_per_cm3": 7.74}, "thermal_conductivity": {"method": "Calculated by the harmonic theory of Allen and Feldman, in r²SCAN+rVV10 without spin, by our plane-wave PAW DFT code. That relaxed the cell's atoms again at its volume, to 0.003 eV/Å, and found its force constants by perturbation theory, at 500 eV and Γ. They were interpolated to 4×4×4 wavevectors, with the long-ranged forces of the Born charges. A mode's diffusivity sums its couplings to the others by the heat flux, and we gave that sum's delta function a Gaussian's standard deviation of 0.99 meV, which is four spacings of the lower half of the modes. The modes have Bose–Einstein statistics, and the structure is frozen at every temperature. Anharmonicity, the long free paths of sound waves, any electrons' heat and a film's interfaces are left out.", "known_error": "It usually reads low, and it failed its check on films. For about 55 bulk oxide glasses at room temperature, it gave a median 0.8 of the measured value, and 0.65 to 1.1 for eight in ten. About a quarter of those were measured as diffusivities, which we multiplied by our own heat capacities. For 19 oxide and nitride films the median was 0.8 too, but that range was 0.5 to 1.6, and it predicted the changes between one laboratory's films no better than assuming none. In–Zn and In–Ga–Zn oxides read 0.45 to 0.75, and no oxide of Hf or Zr could be checked. Other temperatures are nearly unchecked, and the cold values can be much lower still, as Si₃N₄'s was at 100 K.", "at_300_k_w_per_m_k": 0.732, "along_x_y_and_z_at_300_k_w_per_m_k": [0.718, 0.725, 0.752], "by_temperature_w_per_m_k": {"100 K": 0.397, "150 K": 0.526, "200 K": 0.62, "250 K": 0.685, "300 K": 0.732, "400 K": 0.789, "500 K": 0.82, "600 K": 0.839}}, "dielectric_response": {"method": "Perturbation theory in r²SCAN+rVV10 by our DFT code, on a shifted 2×2×2 mesh, with the ions' part from the harmonic modes at Γ. One soft mode can dominate that part in a cell.", "known_error": "These weren't themselves checked against measurements. In 356 oxide cells both constants were a median 2% above those of a method in VASP, whose static constant erred by about 25% against measured oxides. That one was 1.6 to 1.8 times too high for five of nine films with much La or Zr, and only 0.4 to 0.6 of the four highest measured constants, those of Nb₂O₅, SrTa₂O₆, LaLuO₃ and a bismuth borate.", "electronic_dielectric_constant": 3.88, "static_dielectric_constant": 16.5, "mean_born_charges_e": {"Hf": 4.74, "O": -2.4, "Sr": 2.56}}, "run_times": ["r²SCAN+rVV10 relaxation, perturbation theory with a field and Allen–Feldman sums in our DFT code (100 atoms): 812 s on 16 vCPUs (AMD EPYC)."]}